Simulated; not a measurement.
{"formula": "KSmIn2Br6", "space_group": "R3", "property": "refractive index and optical absorption", "method": {"name": "r²SCAN+rVV10 by independent particles, moved to HSE06's gap, without excitons, local fields, phonons or spin–orbit coupling", "program": "our DFT code", "known_error": "We have no test with 4f electrons held in the core, and in our tests on 54 other crystals with direct gaps over 1.2 eV, it missed the refractive index measured below the gap by 3% on average."}, "notes": ["The 4f electrons of Sm are held in the core, so every transition from or to them is missing, and the real crystal can absorb light below these onsets.", "Spin–orbit coupling, which is left out, may lower the onsets.", "The onsets rest on HSE06's gap, which is too narrow in such halides, and leave out excitons, which lower a real edge and so take back part of that error. In our tests on five, that gap lay from 1.5 eV under the measured edge of absorption to 0.3 above it.", "Coordinates of k are in the reciprocal axes of the conventional cell.", "The remaining notes are on the crystal's structure and ground state.", "Sm is calculated as trivalent, with its 4f electrons held in the core, so their moment and levels are left out. Its PAW file is pslibrary's, regenerated with an added f projector that was set by agreement with VASP.", "Sm's empty 4f level may really lie below the conduction band, and narrow the gap.", "The gap in r²SCAN+rVV10 is usually too narrow, unless a real 4f level lies inside it."], "caution": "The crystal's structure or ground state is in some doubt; see the notes after the results.", "structure": {"cell": {"a": 8.206, "c": 18.774}, "sites": [["K", "3a", 0, 0, 0], ["Sm", "3a", 0, 0, 0.4836], ["In", "3a", 0, 0, 0.2606], ["In", "3a", 0, 0, 0.7761], ["Br", "9b", 0.0081, 0.4054, 0.2258], ["Br", "9b", 0.0691, 0.6742, 0.0517]], "relaxed_in": "r²SCAN+rVV10", "starting_structure": "a calculated one from the Alexandria database"}, "values": {"refractive_index_at_long_wavelengths": 1.97, "electronic_permittivity": 3.86, "refractive_index_at_589_nm": 2.05, "refractive_index_at_589_nm_by_polarisation": {"across c": 2.06, "along c": 2.02}, "birefringence_at_long_wavelengths": 0.037, "birefringence_at_589_nm": 0.045, "abbe_number": 16, "onset_of_direct_absorption_at_1_per_μm_eV": 4.14, "onset_above_band_gap_eV": 0.12, "onset_of_direct_absorption_at_10_per_μm_eV": 4.17, "direct_absorption_at_589_nm_per_μm": 0, "efficiency_of_an_ideal_solar_cell_0.5_μm_thick_by_direct_absorption_percent": 0.0}, "ground_state": {"method": "r²SCAN+rVV10", "program": "our DFT code", "energy_above_hull_meV_per_atom": 69, "magnetic_order_without_4f_moments": "none"}, "notes_on_the_results": {"notes": ["Every transition is moved up by 0.53 eV, which makes the least direct gap 4.14 eV, as in HSE06. The band gap in HSE06 is 4.02 eV, and without phonons nothing is absorbed between the two.", "The transition across r²SCAN+rVV10's least direct gap, at a point near k = (0.34, −0.16, 1.34), is weak: its Kane energy 2|p|²/m is 0.78 eV, as a mean over polarisations (0.97 across c and 0.41 along c). The first transition at that point whose mean Kane energy is 1 eV or more lies 0.23 eV higher. But absorption is strong just above that gap, so the transition across the least direct gap doesn't describe the edge.", "Up to 11 eV, the mean ε₂, smoothed by 0.1 eV, has peaks of 5.0 at 4.4 eV, 7.2 at 5.9 eV, 4.0 at 7.9 eV and 3.1 at 9.0 eV.", "The remaining notes are on the crystal's structure and ground state.", "The crystal's relaxation moved far from the starting structure."]}, "run_times": {"this_property": ["Our DFT code, HSE06 single point with band energies (10 atoms, 16 k-points, bands at 6 k-points): 2.2 min on 16 vCPUs (Intel Xeon).", "Our DFT code, r²SCAN+rVV10 single point with independent-particle optics (10 atoms, 4×4×4 k-mesh, 111 bands, k·p interpolation between the k-points): 38 s on 4 vCPUs (AMD EPYC).", "Our DFT code, r²SCAN+rVV10 single point with independent-particle optics (10 atoms, 4×4×4 k-mesh, 1 k-point for the optics, 34 empty bands): 29 s on 4 vCPUs (AMD EPYC).", "Together these used 39 vCPU-minutes."]}}